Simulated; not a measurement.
{"formula": "Sr3MoN4", "space_group": "C2/c", "property": "vacancy", "of": {"defect": "Mo vacancy", "charge": 0}, "method": {"name": "r²SCAN supercell, relaxed in a fixed cell", "program": "dft", "known_error": "In 25 pure metals the vacancy's energy was 0.3 eV from the measured one on average and up to 1.1 eV off, and five vacancies other than O's in compounds with a gap were 0.2 to 1.1 eV too low; no alloy or metallic compound was checked, and of magnetic compounds only two oxides, whose O vacancies were 0.3 and 0.9 eV too high."}, "notes": ["Only the neutral defect was calculated, though in a crystal with a gap a charged one may cost less.", "An element's sites are numbered in the order in which the structure lists them.", "The remaining notes are on the crystal's structure and ground state.", "The gap in r²SCAN is typically 20 to 30% too narrow, by our tests."], "values": {"formation_energy_with_its_atom_put_in_its_element_eV": null, "element_as": null, "change_of_net_moment_muB": null}, "structure": {"cell": {"a": 17.855, "b": 10.307, "c": 9.899, "beta": 98}, "sites": [["Sr", "4e", 0, 0.0136, 0.25], ["Sr", "8f", 0.0219, 0.3392, 0.588], ["Sr", "8f", 0.1537, 0.2344, 0.0998], ["Sr", "8f", 0.1773, 0.1279, 0.4542], ["Sr", "8f", 0.1859, 0.4651, 0.7983], ["Mo", "4e", 0, 0.3346, 0.25], ["Mo", "8f", 0.1758, 0.1479, 0.7882], ["N", "8f", 0.0505, 0.2224, 0.3776], ["N", "8f", 0.065, 0.4335, 0.1568], ["N", "8f", 0.0978, 0.2536, 0.8359], ["N", "8f", 0.1396, 0.0023, 0.6921], ["N", "8f", 0.2348, 0.2468, 0.684], ["N", "8f", 0.2396, 0.0947, 0.9432]], "relaxed_in": "r²SCAN", "starting_structure": "a measured one from the Crystallography Open Database"}, "ground_state": {"method": "r²SCAN", "program": "dft", "energy_above_hull_meV_per_atom": 0, "magnetic_order": "none"}, "notes_on_the_results": {"notes": ["Its energy isn't settled. Of the 70 atoms over 5.3 Å away, it moves 1 by more than the 0.5 Å that is allowed. The largest such move is Sr's 0.89 Å, so the supercell may be too small for it, or the crystal unstable. In a supercell of 96 atoms that repeats every 10.3 Å, the calculation gave 7.16 eV for the vacancy on Mo1, against bcc Mo (space group Im-3m). A lone vacancy's energy in this crystal may be very different, so nothing here counts as a value. A learned potential (PET-OMat) gave DFT its first guess. Eight further starting structures for DFT, on one of the sites, had a new bond or two between the vacancy's anions, or one anion moved into the empty site. One of the first kind gave the lowest form. Such a starting structure might lower another site too."]}, "run_times": {"this_property": ["The learned potential PET-OMat, relaxations of a supercell with a vacancy (95 atoms, 2 defect positions): 2.7 min on 16 vCPUs (AMD EPYC).", "r²SCAN relaxation in a fixed cell, 15 runs (4 k-points): from 36 s (95 atoms, 6 steps) to 3.2 min (95 atoms, spin-polarised, 16 steps) on 16 vCPUs (AMD EPYC), summing to 22 min.", "r²SCAN single point, 24 runs: from 16 s (48 atoms, 30 k-points) to 90 s (95 atoms, 15 k-points) on 16 vCPUs (AMD EPYC), summing to 22 min.", "r²SCAN single point (48 atoms, 2×2×2 k-mesh): 28 s on 4 vCPUs (AMD EPYC).", "Together these used 13 vCPU-hours.", "Its runs, timed or not, include those on the perfect crystal, but not any shared ones behind its element's energy."]}}